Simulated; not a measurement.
{"formula": "La4Rh2Zn5", "space_group": "P2/m", "property": "relaxed structure and formation energy", "method": {"name": "r²SCAN", "program": "dft", "known_error": "On alloys and other crystals with few anions or none in our tests, it missed measured formation enthalpies by 0.05 eV per atom and volumes by 1.5% on average. Its competing phases and elements may have used any of our builds. Put on one zero, their energies agreed within 0.13 meV per atom in nine of ten, but about one magnetic run in fifty ended in another state."}, "notes": ["The hull is built from a list of measured and predicted phases of these elements, in the same method. Most of those were relaxed by a learned potential and then loosely by DFT, which in a few left the potential's cell as it was.", "In our tests the cohesive energies of 22 transition metals missed by 0.4 eV per atom on average, and a compound carries its elements' errors in proportion.", "The states at the Fermi level are averaged over about 0.1 eV.", "A label such as La1 counts that element's sites, in the structure's order.", "The formation energy is relative to double hcp La, fcc Rh and hcp Zn.", "Our list of phases has no other structure of this formula, so none was compared."], "structure": {"cell": {"a": 7.064, "b": 3.942, "c": 9.321, "beta": 94.37}, "sites": [["La", "2m", 0.2535, 0, 0.5542], ["La", "2m", 0.3275, 0, 0.1412], ["Rh", "2n", 0.4441, 0.5, 0.3431], ["Zn", "1b", 0, 0.5, 0], ["Zn", "2n", 0.0592, 0.5, 0.2967], ["Zn", "2n", 0.2821, 0.5, 0.8404]], "relaxed_in": "r²SCAN", "before_relaxation": {"source": "a guess, made by putting other elements into a known structure and scaling its cell", "space_group": "P2/m", "cell": {"a": 7.646, "b": 3.701, "c": 9.387, "beta": 94.55}, "sites": [["La", "2m", 0.2784, 0, 0.5613], ["La", "2m", 0.3183, 0, 0.1547], ["Rh", "2n", 0.4216, 0.5, 0.3573], ["Zn", "1b", 0, 0.5, 0], ["Zn", "2n", 0.0451, 0.5, 0.3297], ["Zn", "2n", 0.3297, 0.5, 0.8565]]}}, "values": {"formation_energy_eV_per_atom": -0.451, "energy_above_hull_meV_per_atom": 108, "cohesive_energy_eV_per_atom": 3.54, "band_gap_eV": 0.0, "states_at_fermi_level_per_eV_per_atom": 0.72, "unenhanced_sommerfeld_coefficient_mJ_per_K2_per_mol_of_atoms": 1.7, "density_g_per_cm3": 6.98, "volume_Å3_per_atom": 23.53, "magnetic_order": "none", "dimensions_of_bonding": 3, "is_polar": false, "nearest_neighbours_Å": {"Zn–Zn": 2.58, "Rh–Zn": 2.68, "La–Rh": 2.81}, "neighbours": {"La1": "4 Rh (2 at 3.01 and 2 at 3.16 Å), 6 Zn (2 at 3.31, 2 at 3.32 and 2 at 3.34 Å) and 6 La at 3.65 to 3.94 Å", "La2": "2 Rh at 2.81 Å (89° apart), 8 Zn at 3.16 to 3.42 Å and 5 La (1 at 3.72, 1 at 3.92 and 3 at 3.94 Å)", "Rh": "2 Zn at 2.68 and 2.72 Å, 6 La (2 at 2.81, 2 at 3.01 and 2 at 3.16 Å) and 1 Rh at 2.97 Å", "Zn1": "4 Zn (2 at 2.58 and 2 at 2.77 Å) and 4 La at 3.24 Å", "Zn2": "2 Zn at 2.64 and 2.77 Å, 1 Rh at 2.72 Å and 6 La (2 at 3.16, 2 at 3.32 and 2 at 3.34 Å)", "Zn3": "2 Zn at 2.58 and 2.64 Å, 1 Rh at 2.68 Å and 6 La (2 at 3.31, 2 at 3.38 and 2 at 3.42 Å)"}, "lowest_mixture_of_other_formulas": [{"formula": "LaZn2", "space_group": "Imma", "share_of_atoms": 0.491, "formation_energy_eV_per_atom": -0.4, "structure_is_from": "the Materials Project"}, {"formula": "LaRhZn", "space_group": "Pnma", "share_of_atoms": 0.382, "formation_energy_eV_per_atom": -0.704, "structure_is_from": "the Materials Project"}, {"formula": "La4Rh3", "space_group": "I-43d", "share_of_atoms": 0.127, "formation_energy_eV_per_atom": -0.736, "structure_is_from": "the Materials Project"}], "energy_above_that_mixture_meV_per_atom": 108}, "notes_on_the_results": {"notes": ["DFT reaches this structure both by itself and after a learned potential has taken the relaxation's first steps. No distortion of lower symmetry was looked for, except any that an order of spins or orbitals brings, so the crystal may be unstable against one.", "No lower state came from starting with parallel spins."]}, "run_times": {"relaxation_and_ground_state": ["The learned potential PET-MAD, first guess at the structure, which DFT may not use (11 atoms): 11 s on 4 vCPUs (AMD EPYC).", "r²SCAN single point, 3 runs (11 atoms): from 14 s (120 k-points, light settings) to 26 s (36 k-points, spin-polarised) on 4 vCPUs (AMD EPYC), summing to 63 s.", "r²SCAN single point, 3 runs (11 atoms): from 9 s to 11 s (both of those: 120 k-points, spin-polarised, light settings) on 16 vCPUs (AMD EPYC), summing to 30 s.", "r²SCAN relaxation, 3 runs (11 atoms): from 8 s (60 k-points, 2 steps) to 24 s (60 k-points, spin-polarised, 8 steps) on 16 vCPUs (AMD EPYC), summing to 50 s.", "r²SCAN single point with band energies (11 atoms, 168 k-points, bands at 266 k-points): 13 s on 16 vCPUs (AMD EPYC).", "Together these used 30 vCPU-minutes."]}}